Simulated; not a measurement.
{"formula": "Na2AgYI6", "space_group": "R3", "property": "Bader charges", "method": {"name": "r²SCAN+rVV10, with Bader's analysis of the density", "program": "our DFT code", "known_error": "In our tests on over 100 crystals, our DFT code's and VASP's mean charges of an element differed by 0.01 e in the median, and by about 0.3 e at most, in perchlorates, where our DFT code's match a calculation with all the electrons."}, "notes": ["Sites are numbered by element in the order of the structure's list, and are given only where an element's atoms differ by 0.05 e or more.", "A Bader charge is not an oxidation state: in a salt it's usually smaller, and in an alloy it also counts how the atoms share the space.", "Our own script averages the atoms' charges, and gives any maximum of the density on a bond between two like atoms of a non-metal or metalloid to those atoms.", "The values leave out spin–orbit coupling.", "The remaining notes are on the crystal's structure and ground state.", "r²SCAN+rVV10 puts Cu's and Ag's filled d levels too high, so such a compound's gap is typically 1 to 2 eV too narrow, and can close.", "With spin–orbit coupling a gap in r²SCAN+rVV10 is usually too narrow, so it needn't be nearer the real one than the gap without."], "values": {"mean_charges_e": {"Na": 0.86, "Ag": 0.37, "Y": 1.99, "I": -0.68}, "charges_of_unlike_sites_e": {"I1": -0.73, "I2": -0.63}, "mean_basin_volumes_Å3": {"Na": 9.9, "Ag": 27.4, "Y": 16.0, "I": 51.7}}, "structure": {"cell": {"a": 7.783, "c": 21.41}, "sites": [["Na", "3a", 0, 0, 0], ["Na", "3a", 0, 0, 0.4832], ["Ag", "3a", 0, 0, 0.2172], ["Y", "3a", 0, 0, 0.807], ["I", "9b", 0.0188, 0.3364, 0.3995], ["I", "9b", 0.0289, 0.6768, 0.5657]], "relaxed_in": "r²SCAN+rVV10", "starting_structure": "a calculated one from the Alexandria database"}, "ground_state": {"method": "r²SCAN+rVV10", "program": "our DFT code", "energy_above_hull_meV_per_atom": 31, "magnetic_order": "none"}, "run_times": {"this_property": ["Our DFT code, r²SCAN+rVV10 single point with Bader charges (10 atoms, 100 k-points): 46 s on 4 vCPUs (Intel Xeon)."]}}